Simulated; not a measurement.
{"formula": "Sc2CoIrGa4", "space_group": "Amm2", "property": "relaxed structure and formation energy", "method": {"name": "r²SCAN", "program": "dft", "known_error": "On magnetic metals in our tests, it missed measured formation enthalpies by 0.08 eV per atom and volumes by 2% on average. Its competing phases and elements may have used any of our builds. Put on one zero, their energies agreed within 0.13 meV per atom in nine of ten, but about one magnetic run in fifty ended in another state."}, "notes": ["A learned potential took the relaxation's first steps, and DFT finished it. No distortion of lower symmetry was looked for, except any that an order of spins or orbitals brings, so the crystal may be unstable against one.", "The values with spin–orbit coupling rest on a further run, with no atom moved and the spins started along c. All the others leave it out.", "The hull is built from a list of measured and predicted phases of these elements, in the same method. Most of those were relaxed by a learned potential and then loosely by DFT, which in a few left the potential's cell as it was.", "In our tests the cohesive energies of 22 transition metals missed by 0.4 eV per atom on average, and a compound carries its elements' errors in proportion.", "The states at the Fermi level are averaged over about 0.1 eV.", "A label such as Sc1 counts that element's sites, in the structure's order.", "The formation energy is relative to hcp Sc (ferromagnetic in r²SCAN, unlike the real metal; the moments lower that metal by about 40 meV per Sc atom), ferromagnetic fcc Co (lower in r²SCAN than its usual form), fcc Ir and α-Ga.", "Our list of phases has no other structure of this formula, so none was compared.", "r²SCAN puts the magnetic metals Cr, Fe and Co too low in energy beside many of their compounds, so one that has been made can seem unstable, most of all where that element is among its competing phases. In our tests, the formation energies of CoSb, Co₂P, Zr₂Co, HfCo₂, FeGe, FeSi and Cr₃Si lay about 0.1 to 0.2 eV per atom above measured ones, but those of Pt's alloys with Cr or Fe (CrPt₃, FePt, FePt₃ and Fe₃Pt) lay about as far below."], "caution": "Some of these results are doubtful; see the notes after them.", "values": {"formation_energy_eV_per_atom": -0.639, "energy_above_hull_meV_per_atom": 51, "cohesive_energy_eV_per_atom": 4.55, "band_gap_eV": 0.0, "states_at_fermi_level_per_eV_per_atom": 0.59, "unenhanced_sommerfeld_coefficient_mJ_per_K2_per_mol_of_atoms": 1.4, "density_g_per_cm3": 8.01, "volume_Å3_per_atom": 16.07, "magnetic_order": "antiferromagnetic", "kind_of_order_is_decided_in_this_method": true, "net_moment_μB_per_formula_unit": 0.0, "formation_energy_with_spin_orbit_eV_per_atom": -0.637, "band_gap_with_spin_orbit_eV": 0.0, "states_at_fermi_level_with_spin_orbit_per_eV_per_atom": 0.6, "dimensions_of_bonding": 3, "is_polar": true, "nearest_neighbours_Å": {"Co–Ga": 2.44, "Ir–Ga": 2.53, "Sc–Co": 2.67, "Sc–Ir": 2.72}, "neighbours": {"Sc1": "3 Co (1 at 2.67 and 2 at 2.95 Å), 10 Ga (4 at 2.86, 2 at 3.03 and 4 at 3.14 Å), 2 Ir at 3.50 Å and 2 Sc at 3.59 Å", "Sc2": "3 Ir (1 at 2.72 and 2 at 2.91 Å), 10 Ga (4 at 2.93, 2 at 3.03 and 4 at 3.22 Å), 2 Co at 3.48 Å and 2 Sc at 3.59 Å", "Co": "6 Ga (2 at 2.44 and 4 at 2.49 Å) and 3 Sc (1 at 2.67 and 2 at 2.95 Å)", "Ir": "6 Ga (2 at 2.53 and 4 at 2.55 Å) and 3 Sc (1 at 2.72 and 2 at 2.91 Å)", "Ga1": "2 Co at 2.49 Å, 4 Ga (1 at 2.50, 1 at 2.69 and 2 at 3.06 Å), 1 Ir at 2.53 Å and 5 Sc (2 at 2.93, 1 at 3.03 and 2 at 3.14 Å)", "Ga2": "1 Co at 2.44 Å, 2 Ir at 2.55 Å, 4 Ga (1 at 2.69, 1 at 2.73 and 2 at 3.06 Å) and 5 Sc (2 at 2.86, 1 at 3.03 and 2 at 3.22 Å)"}, "shortest_distances_of_other_pairs_Å": {"Co–Ir": 3.96}, "lowest_mixture_of_other_formulas": [{"formula": "Sc3IrGa5", "space_group": "P-62m", "share_of_atoms": 0.438, "formation_energy_eV_per_atom": -0.812, "structure_is_by_analogy": true}, {"formula": "ScCo6Ga6", "space_group": "Immm", "share_of_atoms": 0.271, "formation_energy_eV_per_atom": -0.296, "structure_is_by_analogy": true}, {"formula": "Sc6Ir5Ga7", "space_group": "P6_3/mcm", "share_of_atoms": 0.219, "formation_energy_eV_per_atom": -0.943, "structure_is_from": "OQMD"}, {"formula": "Sc2Ir3Ga9", "space_group": "Cmcm", "share_of_atoms": 0.073, "formation_energy_eV_per_atom": -0.663, "structure_is_by_analogy": true}], "energy_above_that_mixture_meV_per_atom": 51}, "structure": {"cell": {"a": 6.55, "b": 4.105, "c": 9.562}, "sites": [["Sc", "2a", 0, 0, 0], ["Sc", "2b", 0.5, 0, 0.1548], ["Co", "2a", 0, 0, 0.2788], ["Ir", "2b", 0.5, 0, 0.8703], ["Ga", "4c", 0.1909, 0, 0.7109], ["Ga", "4c", 0.2912, 0, 0.4376]], "relaxed_in": "r²SCAN", "before_relaxation": {"source": "a calculated one from the Open Quantum Materials Database", "space_group": "Amm2", "cell": {"a": 6.618, "b": 4.124, "c": 9.613}, "sites": [["Sc", "2a", 0, 0, 0], ["Sc", "2b", 0.5, 0, 0.1548], ["Co", "2a", 0, 0, 0.2786], ["Ir", "2b", 0.5, 0, 0.869], ["Ga", "4c", 0.1916, 0, 0.7105], ["Ga", "4c", 0.2902, 0, 0.4378]]}}, "notes_on_the_results": {"notes": ["Only some starts reach its moments, and DFT often gives such a metal moments that the real one lacks, so this one's may not be real."]}, "run_times": {"relaxation_and_ground_state": ["The learned potential PET-OMat, first guess at the structure, which DFT may not use (8 atoms): 10 s on 4 vCPUs (AMD EPYC).", "r²SCAN single point, 11 runs (8 atoms): from 11 s (240 k-points, light settings) to 36 s (768 k-points) on 4 vCPUs (AMD EPYC), summing to 3.9 min.", "r²SCAN single point, 6 runs (16 atoms, spin-polarised): from 20 s (120 k-points, light settings) to 81 s (384 k-points) on 16 vCPUs (AMD EPYC), summing to 3.8 min.", "r²SCAN relaxation, 5 runs (spin-polarised): from 26 s (8 atoms, 288 k-points, 5 steps) to 92 s (16 atoms, 175 k-points, 5 steps) on 16 vCPUs (AMD EPYC), summing to 3.5 min.", "r²SCAN single point with band energies (16 atoms, 384 k-points, bands at 278 k-points, spin-polarised): 2.3 min on 16 vCPUs (AMD EPYC).", "r²SCAN single point with density of states (16 atoms, 90 k-points, 720-point k-mesh for the density of states, spin-polarised): 84 s on 16 vCPUs (AMD EPYC).", "r²SCAN+SOC single point with density of states (16 atoms, 90 k-points, 720-point k-mesh for the density of states): 3.6 min on 16 vCPUs (AMD EPYC).", "Together these used 4.2 vCPU-hours."]}}